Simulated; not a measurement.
{"formula": "BN", "space_group": "R3m", "property": "electric field gradients and quadrupole couplings", "method": {"name": "r²SCAN+rVV10", "program": "dft", "known_error": "In our tests on 74 crystals, 83 quadrupole couplings of various elements lay typically 10% from the measured ones, and within 25% four times in five, though small ones can be far off."}, "notes": ["The gradients are for atoms at rest. Vzz is the tensor's principal value of largest size. A coupling is the size of eQVzz/h, for the isotope's tabulated quadrupole moment Q (Stone, IAEA, INDC(NDS)-0833, 2021).", "The remaining notes are on the crystal's structure and ground state.", "The gap in r²SCAN+rVV10 is typically 20 to 30% too narrow, by our tests."], "values": {"sites": {"B": {"Vzz_1e21_V_per_m2": 2.93, "asymmetry": 0.0, "Vzz_axis": "along c", "isotope": "11B", "quadrupole_coupling_size_MHz": 2.87, "highest_NQR_line_MHz": 1.44}, "N": {"Vzz_1e21_V_per_m2": -0.22, "asymmetry": 0.0, "isotope": "14N", "quadrupole_coupling_size_MHz": 0.108, "highest_NQR_line_MHz": 0.081}}}, "measured": ["Measured on BN (P63/mmc): quadrupole coupling 2.922 MHz (for B, for ¹¹B, at room temperature, by nuclear quadrupole resonance, on a flake about 30 nm thick)."], "structure": {"cell": {"a": 2.5, "c": 9.76}, "sites": [["B", "3a", 0, 0, 0], ["N", "3a", 0, 0, 0.333]], "relaxed_in": "r²SCAN+rVV10", "starting_structure": "a calculated one from the Materials Project"}, "ground_state": {"method": "r²SCAN+rVV10", "program": "dft", "energy_above_hull_meV_per_atom": 0, "magnetic_order": "none"}, "notes_on_the_results": {"notes": ["By Löwdin's projections, B's p orbital along the axis of Vzz holds 0.51 electrons, and the two across it 0.69 each on average. These counts move charge from anions to cations, so they compare only between sites with like neighbours, and to about 0.03 electron. In our tests an imbalance of under 0.2 electron followed the gradient poorly.", "The remaining notes are on the crystal's structure and ground state.", "The crystal's relaxation began in space group P1 with 2 atoms in the primitive cell, and ended within 0.03 Å of the higher symmetry of space group R3m."]}, "run_times": {"this_property": ["r²SCAN+rVV10 single point with electric field gradients (2 atoms, 2,250 k-points): 6 s on 4 vCPUs (Intel Xeon).", "r²SCAN+rVV10 single point (2 atoms, 2,250 k-points): 11 s on 4 vCPUs (Intel Xeon).", "Together these used 68 vCPU-seconds."]}}